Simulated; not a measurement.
{"material": "amorphous SiO₂/largely crystalline HfO₂ with an oxide layer of 50% Ce and 50% Sn", "family": "dipole layers between amorphous silica and largely crystalline hafnia", "design": {"dopant": "Sn", "codopant": "Ce", "share": 50}, "added_cations_1e14_per_cm2": {"Ce": 3.63, "Sn": 3.63}, "method": "Learned potentials made this structure. NEP89 quenched the two films, and PET-MAD relaxed them, and then, with every mass set to 25 u, melted the middle of the stack at 5000 K, held it at 3200 K for 4.5 ps, cooled it to 1400 K in 9 ps and then to 100 K, and relaxed it. r²SCAN at 500 eV (PAW, Γ point, dipole correction) then relaxed it for up to 12 steps, towards 0.12 eV/Å. Atoms tagged 0 stayed where the potentials put them, and those tagged 2 moved as one body. The undoped stacks' and crystalline oxides' values were calculated beforehand in the DFT code, with the same PAW files. A threshold shift is the vacuum step of a blank, which is the same stack with a layer of HfO₂, less this stack's.", "check_against_measurements": "This method missed its check: for six elements, differences between mean shifts were 0.32 V off, where 0.25 was allowed and predicting no change gives 0.44. That supports a large change's direction, and not its size. The other quantities are unchecked. No measured shift was compared for Ce. No measured shift was compared for Sn.", "limits": "There is no silicon channel, gate metal or fixed charge, and the layer was put at the interface by hand. The potentials have no explicit long-range electrostatics. PET-MAD's energies favour large dipoles more than r²SCAN's do, so it probably exaggerates differences between layers. The slab's free faces can set its gap. The melt's height is fixed by an assumed volume for each oxide, which the added thickness mostly repeats.", "note": "This is one small glass. Its step scatters from glass to glass by 0.6 to 1.2 V, depending on the layer, so only the mean of many is a prediction. A state's shares are as the DFT code divides it among the atoms, and another division would give other shares.", "zero_of_the_shifts": "The blank only adds HfO₂ to HfO₂, which should shift nothing, yet its vacuum step lies 0.26 ± 0.05 V from that of the stack with no layer, for an unknown cause. So the zero of these shifts is unsure by about that much, and those from the blank were mostly more negative than the measured ones.", "threshold_shift_of_all_cells_V": {"mean": -0.331, "standard_error": 0.055, "cells": 119, "mean_from_the_stack_with_no_layer": -0.073}, "r2SCAN": {"vacuum_step_hafnia_less_silica_eV": -1.465, "slab_gap_eV": 1.75, "highest_filled_state_shares": {"O": 0.94, "Si": 0.0, "Hf": 0.04, "Ce": 0.01, "Sn": 0.0}, "lowest_empty_state_shares": {"O": 0.04, "Si": 0.0, "Hf": 0.0, "Ce": 0.96, "Sn": 0.0}, "threshold_shift_V": 0.077, "largest_force_left_eV_per_angstrom": 0.113, "dopants": {"Ce": {"effective_coordination_number": 4.82, "oxygen_bond_angstrom": 2.225, "share_of_its_oxygens_on_Si": 0.4, "share_of_its_oxygens_on_Hf": 0.5}, "Sn": {"effective_coordination_number": 4.8, "oxygen_bond_angstrom": 2.016, "share_of_its_oxygens_on_Si": 0.5, "share_of_its_oxygens_on_Hf": 0.39}}, "Si_O_Si_bridges": 40, "oxygens_on_one_Si": 16, "O_O_bonds": 0}, "structure_from_the_learned_potentials": {"cell_angstrom": [10.5, 10.5, 29.0], "elements": "O O O Si O O Si Si O O O O O O Si O O Si Si O O O Si O O Si Si Si Si O O O Si Si O O O O O O O O O Si O Si O O O O O O Si Si Si O Si O Si O Si O O Si O Si Si O O O O O O O Hf O O O Hf O O O Hf O O O O Hf Hf Hf O Hf Hf Hf O Hf Hf O Hf O Hf Hf O O O Hf Hf O O O O O Hf O O O Hf O O O Hf Hf O Hf O Hf Hf O O O O O O O O O Hf O O O O O O O O O Ce O O O O O O Sn O O Sn Sn O O Ce O Ce Sn O O Ce O", "tags": "001010111011001110000110000011110101011110001100110011000111111100001100212122211211121222112121112111212212211112122212222121111112221122221212111111111111111111111111", "positions_angstrom": [[1.993, 1.491, 8.649], [4.124, 2.274, 7.252], [0.679, 6.566, 12.54], [9.264, 4.665, 5.728], [8.756, 9.711, 10.199], [5.684, 2.677, 5.22], [4.727, 9.872, 9.288], [4.926, 4.701, 9.273], [6.219, 10.224, 9.81], [8.797, 4.752, 7.282], [3.604, 8.081, 15.715], [0.886, 5.966, 9.764], [2.145, 7.383, 7.712], [10.11, 0.345, 8.404], [6.353, 2.897, 12.672], [5.708, 6.766, 13.992], [3.848, 3.475, 9.386], [0.971, 0.713, 7.641], [4.201, 2.12, 5.646], [4.209, 0.537, 5.284], [8.827, 8.846, 5.737], [5.311, 2.05, 11.779], [7.492, 9.388, 9.239], [0.707, 1.694, 6.359], [6.186, 9.282, 5.717], [2.077, 8.446, 6.479], [9.853, 7.606, 6.047], [4.667, 9.713, 6.105], [5.066, 1.779, 14.91], [5.129, 5.767, 10.598], [8.714, 3.407, 9.551], [6.423, 4.476, 8.742], [0.854, 7.152, 8.677], [8.793, 3.811, 11.13], [7.365, 2.613, 7.351], [3.997, 5.864, 8.559], [4.688, 10.034, 7.693], [2.555, 9.898, 12.544], [2.083, 4.523, 11.644], [0.656, 8.551, 9.568], [4.116, 3.108, 14.846], [10.065, 7.369, 7.673], [2.804, 2.816, 5.073], [7.881, 3.848, 8.269], [3.758, 0.244, 10.2], [10.288, 9.91, 9.794], [1.689, 9.894, 7.084], [1.978, 3.761, 7.35], [7.8, 2.866, 11.971], [6.471, 2.23, 14.163], [3.549, 8.567, 5.804], [7.71, 10.076, 7.74], [3.199, 6.783, 16.599], [1.214, 3.351, 12.323], [2.926, 2.761, 8.219], [8.186, 3.61, 5.054], [1.425, 3.113, 5.965], [7.226, 7.824, 9.582], [1.323, 0.433, 12.356], [8.936, 2.14, 15.28], [4.032, 6.837, 9.879], [0.466, 0.176, 11.026], [10.279, 3.384, 11.598], [1.536, 6.022, 11.303], [9.304, 6.249, 5.311], [7.235, 2.443, 5.729], [7.643, 9.903, 6.13], [7.726, 0.898, 5.438], [8.397, 5.365, 11.287], [2.872, 6.957, 11.03], [0.268, 4.088, 5.394], [0.856, 7.983, 5.496], [8.279, 4.849, 23.893], [9.302, 8.358, 20.188], [1.735, 3.096, 23.517], [6.61, 8.082, 16.407], [8.277, 1.35, 23.889], [0.263, 10.098, 22.132], [9.65, 8.347, 22.418], [4.296, 1.307, 20.257], [8.712, 5.276, 14.486], [0.261, 3.099, 22.13], [5.649, 8.453, 18.071], [1.877, 1.571, 19.652], [7.388, 3.28, 17.715], [2.986, 10.104, 21.934], [3.784, 8.338, 20.344], [1.735, 10.098, 23.519], [1.736, 6.596, 23.513], [6.986, 6.597, 23.521], [9.575, 7.511, 15.681], [3.194, 3.133, 19.817], [4.402, 8.349, 22.415], [2.982, 10.18, 19.804], [3.03, 8.349, 23.885], [8.062, 10.083, 19.765], [7.799, 6.585, 19.847], [6.777, 8.408, 19.883], [6.982, 3.097, 23.518], [9.484, 1.208, 20.297], [8.242, 3.067, 19.761], [0.075, 4.972, 18.5], [0.587, 1.348, 23.945], [3.08, 6.013, 14.018], [3.03, 4.847, 23.884], [9.649, 1.348, 22.418], [0.277, 1.123, 18.53], [5.838, 8.351, 23.946], [5.511, 3.096, 22.127], [3.64, 7.27, 18.108], [8.02, 7.766, 13.247], [9.37, 10.166, 18.141], [5.541, 1.197, 18.346], [2.988, 6.599, 21.929], [6.15, 6.518, 18.516], [5.514, 6.599, 22.131], [4.397, 1.347, 22.418], [0.588, 4.85, 23.943], [0.941, 3.577, 13.95], [8.237, 10.098, 21.934], [6.985, 10.098, 23.518], [9.647, 4.848, 22.418], [8.28, 8.348, 23.891], [5.842, 4.666, 17.917], [0.589, 8.345, 23.944], [2.879, 6.519, 19.823], [7.56, 7.015, 15.06], [6.646, 5.036, 15.973], [9.024, 6.447, 18.241], [9.93, 3.008, 18.572], [4.119, 4.948, 20.32], [8.236, 6.598, 21.935], [0.264, 6.597, 22.124], [5.837, 4.847, 23.942], [6.935, 4.64, 19.791], [9.466, 4.875, 20.277], [4.4, 4.847, 22.413], [5.836, 1.347, 23.944], [2.983, 3.093, 21.93], [3.028, 1.349, 23.893], [6.801, 10.14, 18.134], [8.233, 3.101, 21.934], [0.992, 6.815, 19.263], [5.516, 10.099, 22.125], [4.197, 5.464, 16.484], [5.16, 8.923, 12.27], [7.051, 6.985, 11.661], [1.587, 6.522, 16.571], [4.456, 8.293, 9.508], [1.96, 4.503, 19.032], [5.88, 4.432, 12.901], [4.419, 0.524, 14.1], [10.156, 4.56, 16.525], [4.4, 0.342, 12.088], [1.047, 1.436, 16.725], [5.441, 1.4, 16.409], [0.341, 1.95, 15.014], [8.313, 3.844, 15.932], [1.342, 9.701, 18.778], [6.987, 1.48, 19.809], [0.284, 6.009, 14.71], [4.265, 10.092, 18.288], [3.777, 8.023, 13.579], [4.76, 4.963, 14.507], [4.592, 3.126, 18.374], [1.988, 1.935, 12.154], [10.365, 8.221, 17.966], [0.423, 0.509, 13.694]]}, "structure_after_r2SCAN": {"cell_angstrom": [10.5, 10.5, 29.0], "elements": "O O O Si O O Si Si O O O O O O Si O O Si Si O O O Si O O Si Si Si Si O O O Si Si O O O O O O O O O Si O Si O O O O O O Si Si Si O Si O Si O Si O O Si O Si Si O O O O O O O Hf O O O Hf O O O Hf O O O O Hf Hf Hf O Hf Hf Hf O Hf Hf O Hf O Hf Hf O O O Hf Hf O O O O O Hf O O O Hf O O O Hf Hf O Hf O Hf Hf O O O O O O O O O Hf O O O O O O O O O Ce O O O O O O Sn O O Sn Sn O O Ce O Ce Sn O O Ce O", "tags": "001010111011001110000110000011110101011110001100110011000111111100001100212122211211121222112121112111212212211112122212222121111112221122221212111111111111111111111111", "positions_angstrom": [[1.993, 1.491, 8.649], [4.124, 2.274, 7.252], [0.707, 6.566, 12.444], [9.264, 4.665, 5.728], [8.776, 9.691, 10.204], [5.684, 2.677, 5.22], [4.77, 9.893, 9.272], [4.934, 4.711, 9.258], [6.258, 10.241, 9.807], [8.797, 4.752, 7.282], [3.718, 8.1, 15.641], [0.895, 5.93, 9.72], [2.145, 7.383, 7.712], [10.11, 0.345, 8.404], [6.494, 2.927, 12.605], [5.774, 6.79, 13.854], [3.844, 3.502, 9.376], [0.971, 0.713, 7.641], [4.201, 2.12, 5.646], [4.209, 0.537, 5.284], [8.827, 8.846, 5.737], [5.506, 2.042, 11.695], [7.519, 9.399, 9.225], [0.707, 1.694, 6.359], [6.186, 9.282, 5.717], [2.077, 8.446, 6.479], [9.853, 7.606, 6.047], [4.667, 9.713, 6.105], [5.111, 1.844, 14.799], [5.105, 5.782, 10.576], [8.751, 3.348, 9.506], [6.448, 4.476, 8.786], [0.854, 7.152, 8.677], [8.916, 3.806, 11.057], [7.365, 2.613, 7.351], [4.068, 5.886, 8.484], [4.688, 10.034, 7.693], [2.66, 9.908, 12.451], [2.202, 4.554, 11.593], [0.657, 8.538, 9.577], [4.147, 3.154, 14.658], [10.065, 7.369, 7.673], [2.804, 2.816, 5.073], [7.881, 3.848, 8.269], [3.808, 0.299, 10.157], [10.305, 9.91, 9.792], [1.689, 9.894, 7.084], [1.978, 3.761, 7.35], [7.978, 2.894, 11.993], [6.554, 2.326, 14.133], [3.549, 8.567, 5.804], [7.71, 10.076, 7.74], [3.239, 6.783, 16.456], [1.335, 3.356, 12.226], [2.926, 2.761, 8.219], [8.186, 3.61, 5.054], [1.425, 3.113, 5.965], [7.25, 7.827, 9.521], [1.427, 0.44, 12.292], [9.016, 2.116, 15.141], [4.059, 6.858, 9.804], [0.496, 0.179, 11.016], [10.424, 3.405, 11.465], [1.588, 6.021, 11.229], [9.304, 6.249, 5.311], [7.235, 2.443, 5.729], [7.643, 9.903, 6.13], [7.726, 0.898, 5.438], [8.532, 5.365, 11.17], [2.868, 7.002, 10.912], [0.268, 4.088, 5.394], [0.856, 7.983, 5.496], [8.218, 4.829, 23.732], [9.265, 8.327, 20.007], [1.674, 3.076, 23.356], [6.667, 8.094, 16.254], [8.216, 1.33, 23.728], [0.202, 10.077, 21.971], [9.589, 8.326, 22.257], [4.257, 1.281, 20.094], [8.745, 5.267, 14.339], [0.2, 3.078, 21.969], [5.634, 8.432, 17.886], [1.848, 1.54, 19.518], [7.425, 3.322, 17.542], [2.925, 10.084, 21.773], [3.739, 8.313, 20.19], [1.674, 10.077, 23.358], [1.675, 6.576, 23.352], [6.925, 6.576, 23.36], [9.619, 7.498, 15.562], [3.162, 3.117, 19.654], [4.34, 8.329, 22.254], [2.949, 10.148, 19.643], [2.969, 8.329, 23.724], [8.026, 10.064, 19.595], [7.777, 6.563, 19.675], [6.748, 8.387, 19.702], [6.921, 3.076, 23.357], [9.447, 1.184, 20.137], [8.215, 3.052, 19.598], [0.051, 4.934, 18.345], [0.526, 1.328, 23.784], [3.147, 6.062, 13.877], [2.969, 4.826, 23.723], [9.588, 1.327, 22.257], [0.254, 1.097, 18.402], [5.777, 8.331, 23.785], [5.45, 3.076, 21.966], [3.646, 7.216, 17.986], [8.081, 7.778, 13.13], [9.349, 10.138, 17.981], [5.491, 1.169, 18.225], [2.927, 6.578, 21.768], [6.167, 6.503, 18.318], [5.453, 6.579, 21.97], [4.336, 1.326, 22.257], [0.528, 4.83, 23.782], [1.029, 3.586, 13.843], [8.176, 10.077, 21.773], [6.924, 10.077, 23.357], [9.586, 4.827, 22.257], [8.219, 8.327, 23.73], [5.837, 4.651, 17.754], [0.528, 8.324, 23.783], [2.84, 6.49, 19.676], [7.623, 7.021, 14.931], [6.65, 5.026, 15.795], [9.006, 6.407, 18.054], [9.921, 2.981, 18.433], [4.078, 4.929, 20.164], [8.175, 6.577, 21.774], [0.203, 6.576, 21.963], [5.776, 4.827, 23.781], [6.902, 4.621, 19.632], [9.43, 4.861, 20.114], [4.34, 4.827, 22.252], [5.774, 1.326, 23.783], [2.922, 3.073, 21.77], [2.967, 1.329, 23.732], [6.763, 10.134, 17.977], [8.172, 3.081, 21.773], [0.961, 6.784, 19.084], [5.455, 10.078, 21.964], [4.212, 5.453, 16.325], [5.279, 8.975, 12.203], [7.132, 6.936, 11.552], [1.625, 6.561, 16.388], [4.522, 8.315, 9.508], [1.942, 4.485, 18.854], [5.984, 4.458, 12.766], [4.518, 0.571, 13.988], [10.182, 4.52, 16.36], [4.52, 0.374, 12.005], [1.119, 1.456, 16.64], [5.426, 1.462, 16.301], [0.428, 1.986, 14.936], [8.312, 3.81, 15.741], [1.318, 9.677, 18.609], [6.962, 1.474, 19.641], [0.34, 5.981, 14.578], [4.229, 10.057, 18.126], [3.881, 8.078, 13.491], [4.83, 5.0, 14.352], [4.593, 3.122, 18.248], [2.099, 1.937, 12.061], [10.345, 8.197, 17.796], [0.591, 0.507, 13.673]]}, "run_times": ["melt and quench of 2 cells with the learned potential PET-MAD, 64 runs (168 atoms): 2,200 to 5,643 s each on 4 vCPUs (AMD EPYC, Intel Xeon).", "r²SCAN relaxation, 127 runs (168 atoms): 482 to 7,716 s each on 16 vCPUs (AMD EPYC, Intel Xeon).", "HSE06 single point, 4 runs (168 atoms): 494 to 1,278 s each on 16 vCPUs (AMD EPYC, Intel Xeon)."]}